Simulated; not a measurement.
{"material": "amorphous SiO₂/largely crystalline HfO₂ with an oxide layer of 75% Lu and 25% Ge", "family": "dipole layers between amorphous silica and largely crystalline hafnia", "design": {"dopant": "Ge", "codopant": "Lu", "share": 75}, "added_cations_1e14_per_cm2": {"Ge": 1.81, "Lu": 5.44}, "method": "Learned potentials made this structure. NEP89 quenched the two films, and PET-MAD relaxed them, and then, with every mass set to 25 u, melted the middle of the stack at 5000 K, held it at 3200 K for 4.5 ps, cooled it to 1400 K in 9 ps and then to 100 K, and relaxed it. r²SCAN at 500 eV (PAW, Γ point, dipole correction) then relaxed it for up to 12 steps, towards 0.12 eV/Å. Atoms tagged 0 stayed where the potentials put them, and those tagged 2 moved as one body. The undoped stacks' and crystalline oxides' values were calculated beforehand in the DFT code, with the same PAW files. A threshold shift is the vacuum step of a blank, which is the same stack with a layer of HfO₂, less this stack's.", "check_against_measurements": "This method missed its check: for six elements, differences between mean shifts were 0.32 V off, where 0.25 was allowed and predicting no change gives 0.44. That supports a large change's direction, and not its size. The other quantities are unchecked. No measured shift was compared for Ge. No measured shift was compared for Lu.", "limits": "There is no silicon channel, gate metal or fixed charge, and the layer was put at the interface by hand. The potentials have no explicit long-range electrostatics. PET-MAD's energies favour large dipoles more than r²SCAN's do, so it probably exaggerates differences between layers. The slab's free faces can set its gap. The melt's height is fixed by an assumed volume for each oxide, which the added thickness mostly repeats.", "note": "This is one small glass. Its step scatters from glass to glass by 0.6 to 1.2 V, depending on the layer, so only the mean of many is a prediction. A state's shares are as the DFT code divides it among the atoms, and another division would give other shares.", "zero_of_the_shifts": "The blank only adds HfO₂ to HfO₂, which should shift nothing, yet its vacuum step lies 0.26 ± 0.05 V from that of the stack with no layer, for an unknown cause. So the zero of these shifts is unsure by about that much, and those from the blank were mostly more negative than the measured ones. This layer's mean shift is negative from the blank and positive from the stack with no layer, so the calculation doesn't show which way it moves a threshold.", "threshold_shift_of_all_cells_V": {"mean": -0.256, "standard_error": 0.082, "cells": 127, "mean_from_the_stack_with_no_layer": 0.015}, "r2SCAN": {"vacuum_step_hafnia_less_silica_eV": -2.461, "slab_gap_eV": 3.7, "highest_filled_state_shares": {"O": 0.93, "Si": 0.03, "Hf": 0.0, "Lu": 0.04, "Ge": 0.0}, "lowest_empty_state_shares": {"O": 0.57, "Si": 0.02, "Hf": 0.25, "Lu": 0.05, "Ge": 0.11}, "threshold_shift_V": 1.11, "largest_force_left_eV_per_angstrom": 0.534, "dopants": {"Ge": {"effective_coordination_number": 3.93, "oxygen_bond_angstrom": 1.76, "share_of_its_oxygens_on_Si": 0.25, "share_of_its_oxygens_on_Hf": 0.5}, "Lu": {"effective_coordination_number": 4.52, "oxygen_bond_angstrom": 2.175, "share_of_its_oxygens_on_Si": 0.57, "share_of_its_oxygens_on_Hf": 0.48}}, "Si_O_Si_bridges": 40, "oxygens_on_one_Si": 16, "O_O_bonds": 0}, "structure_from_the_learned_potentials": {"cell_angstrom": [10.5, 10.5, 29.0], "elements": "O O O O Si O O Si O Si O Si O O O O O Si Si O O Si Si Si O Si O O O Si O O O Si Si O O O Si O Si O O Si O Si O O Si O O O O O Si O O O O O O Si O Si Si O O O Si O O Si O O Hf O O O O O Hf O Hf Hf O O O Hf Hf O Hf Hf O O Hf Hf O O O O O O O O O Hf O O Hf Hf O O O O O O O Hf O O O Hf Hf Hf O Hf Hf O O O Hf O O O Hf O O O Hf O Hf O Hf O O Lu Ge Lu O O O O Ge O O O O O O O Lu O Lu Lu Lu", "tags": "111010101100111010101010011111110101000001110000000000011001110011110001112212122212112122222111111122121221212212112121112111222212211221112122111111111111111111111", "positions_angstrom": [[4.931, 5.857, 12.452], [7.8, 8.198, 9.91], [0.463, 5.564, 13.658], [5.884, 2.443, 5.675], [2.003, 5.676, 13.257], [0.564, 1.267, 5.59], [7.593, 2.397, 12.599], [8.22, 1.629, 8.475], [8.755, 5.852, 9.417], [5.579, 4.47, 12.029], [4.979, 0.571, 7.44], [3.121, 4.092, 7.858], [6.906, 1.976, 15.025], [0.138, 8.858, 9.95], [1.343, 2.234, 12.738], [8.508, 2.124, 5.436], [1.211, 10.179, 12.002], [9.2, 8.319, 6.052], [1.401, 8.272, 9.192], [8.0, 7.351, 5.446], [5.565, 0.964, 9.993], [5.835, 0.018, 8.694], [6.741, 8.773, 14.699], [1.862, 1.843, 8.952], [3.276, 1.653, 5.806], [4.164, 8.056, 9.144], [8.206, 2.011, 10.002], [3.243, 4.806, 9.283], [2.362, 5.245, 11.743], [2.829, 5.935, 10.339], [9.343, 3.931, 11.279], [1.548, 6.734, 9.762], [7.012, 6.582, 7.723], [8.446, 5.264, 10.89], [3.934, 6.487, 6.345], [2.864, 8.986, 9.449], [9.583, 1.3, 7.672], [5.411, 6.386, 5.65], [4.66, 1.943, 6.625], [0.157, 7.94, 5.403], [6.974, 6.236, 6.122], [9.619, 1.174, 11.914], [3.142, 1.793, 9.956], [7.191, 3.2, 13.965], [1.915, 0.639, 7.861], [9.534, 1.0, 6.068], [1.792, 3.168, 7.99], [2.84, 7.321, 5.486], [8.152, 7.243, 8.684], [7.395, 0.229, 8.287], [2.162, 9.77, 5.6], [4.149, 7.168, 7.786], [7.429, 4.682, 5.804], [3.195, 5.057, 6.57], [1.643, 8.293, 5.983], [4.393, 1.09, 12.351], [4.097, 6.972, 10.356], [9.048, 9.944, 5.801], [7.467, 2.858, 7.717], [8.775, 6.458, 11.947], [4.818, 3.36, 11.142], [8.704, 2.441, 11.445], [4.41, 3.12, 7.714], [1.981, 0.748, 6.215], [4.476, 1.78, 10.894], [0.703, 1.695, 10.075], [5.448, 9.004, 9.027], [2.958, 4.8, 14.369], [7.337, 3.072, 6.109], [9.196, 7.953, 7.655], [1.437, 8.235, 7.58], [0.723, 1.132, 11.603], [7.143, 5.784, 18.269], [0.904, 9.109, 19.913], [2.542, 0.639, 23.169], [0.79, 7.037, 23.593], [7.828, 8.88, 19.979], [2.546, 9.886, 21.585], [0.291, 0.018, 17.538], [6.043, 9.893, 21.581], [9.541, 0.64, 23.167], [6.042, 7.366, 21.782], [9.618, 9.784, 19.35], [6.042, 0.643, 23.166], [5.874, 8.2, 17.949], [9.15, 2.298, 16.871], [6.042, 2.116, 21.776], [7.848, 2.175, 18.357], [7.793, 8.48, 22.065], [7.793, 4.597, 23.538], [6.042, 5.892, 23.17], [0.794, 3.225, 22.067], [4.294, 4.596, 23.542], [9.195, 6.636, 16.038], [4.015, 7.331, 18.158], [0.426, 2.086, 17.911], [2.547, 0.206, 14.45], [1.059, 5.229, 16.449], [4.475, 5.857, 19.393], [2.117, 6.472, 18.616], [0.792, 4.595, 23.538], [9.543, 7.361, 21.772], [3.217, 3.868, 17.455], [7.795, 7.04, 23.592], [7.187, 0.358, 18.281], [7.793, 3.229, 22.064], [2.542, 7.358, 21.779], [9.42, 8.1, 18.169], [4.291, 8.478, 22.069], [7.822, 7.371, 17.28], [7.793, 9.847, 23.54], [0.791, 9.845, 23.536], [7.666, 3.376, 19.943], [2.542, 2.108, 21.777], [4.595, 0.612, 19.352], [4.214, 8.621, 19.954], [4.29, 7.038, 23.597], [6.08, 4.587, 19.414], [9.544, 2.111, 21.778], [9.743, 8.167, 13.484], [4.208, 3.37, 19.865], [2.604, 4.685, 19.44], [4.292, 3.229, 22.067], [2.128, 10.388, 16.481], [7.59, 9.139, 16.077], [2.744, 10.077, 19.571], [2.542, 5.889, 23.17], [6.042, 4.644, 21.583], [4.292, 1.788, 23.593], [4.294, 9.846, 23.542], [4.263, 2.086, 17.968], [7.791, 1.79, 23.591], [9.54, 9.889, 21.582], [4.138, 0.952, 16.366], [6.055, 9.632, 19.404], [9.543, 4.638, 21.581], [0.792, 1.786, 23.596], [10.396, 0.387, 14.511], [9.114, 6.226, 14.003], [2.954, 9.09, 17.825], [9.542, 5.891, 23.164], [1.036, 3.445, 19.395], [0.793, 8.474, 22.064], [2.545, 4.637, 21.586], [3.898, 6.322, 16.342], [8.487, 0.52, 15.346], [2.702, 4.959, 16.129], [9.189, 8.619, 11.365], [2.324, 1.206, 18.384], [6.928, 4.766, 11.165], [7.172, 10.041, 13.786], [9.551, 1.342, 19.271], [1.257, 1.467, 14.297], [6.034, 3.095, 17.924], [1.426, 2.043, 15.974], [5.746, 3.809, 13.563], [1.398, 8.63, 15.823], [2.569, 7.207, 13.504], [6.948, 7.17, 14.493], [8.224, 4.387, 14.286], [0.581, 7.18, 17.107], [5.089, 8.92, 14.694], [1.193, 8.91, 13.683], [5.005, 0.632, 14.237], [4.629, 6.781, 14.211]]}, "structure_after_r2SCAN": {"cell_angstrom": [10.5, 10.5, 29.0], "elements": "O O O O Si O O Si O Si O Si O O O O O Si Si O O Si Si Si O Si O O O Si O O O Si Si O O O Si O Si O O Si O Si O O Si O O O O O Si O O O O O O Si O Si Si O O O Si O O Si O O Hf O O O O O Hf O Hf Hf O O O Hf Hf O Hf Hf O O Hf Hf O O O O O O O O O Hf O O Hf Hf O O O O O O O Hf O O O Hf Hf Hf O Hf Hf O O O Hf O O O Hf O O O Hf O Hf O Hf O O Lu Ge Lu O O O O Ge O O O O O O O Lu O Lu Lu Lu", "tags": "111010101100111010101010011111110101000001110000000000011001110011110001112212122212112122222111111122121221212212112121112111222212211221112122111111111111111111111", "positions_angstrom": [[5.144, 5.87, 12.385], [7.801, 8.149, 9.947], [0.865, 5.819, 13.871], [5.884, 2.443, 5.675], [2.336, 5.815, 13.243], [0.564, 1.267, 5.59], [7.817, 2.497, 12.492], [8.22, 1.629, 8.475], [8.869, 5.879, 9.346], [5.808, 4.498, 11.973], [4.979, 0.571, 7.44], [3.121, 4.092, 7.858], [7.456, 2.036, 14.894], [0.176, 8.945, 9.972], [1.743, 2.397, 12.571], [8.508, 2.124, 5.436], [1.547, 10.323, 11.916], [9.2, 8.319, 6.052], [1.411, 8.32, 9.188], [8.0, 7.351, 5.446], [5.61, 1.027, 9.942], [5.835, 0.018, 8.694], [7.309, 8.896, 14.32], [1.862, 1.843, 8.952], [3.276, 1.653, 5.806], [4.177, 8.068, 9.128], [8.39, 1.897, 10.028], [3.236, 4.821, 9.272], [2.444, 5.308, 11.732], [2.852, 5.972, 10.305], [9.599, 3.966, 11.133], [1.561, 6.786, 9.776], [7.012, 6.582, 7.723], [8.697, 5.321, 10.839], [3.934, 6.487, 6.345], [2.888, 9.011, 9.433], [9.583, 1.3, 7.672], [5.411, 6.386, 5.65], [4.66, 1.943, 6.625], [0.157, 7.94, 5.403], [6.974, 6.236, 6.122], [9.918, 1.378, 12.143], [3.157, 1.864, 9.964], [7.522, 3.325, 13.877], [1.915, 0.639, 7.861], [9.534, 1.0, 6.068], [1.792, 3.168, 7.99], [2.84, 7.321, 5.486], [8.152, 7.243, 8.684], [7.395, 0.229, 8.287], [2.162, 9.77, 5.6], [4.149, 7.168, 7.786], [7.429, 4.682, 5.804], [3.195, 5.057, 6.57], [1.643, 8.293, 5.983], [4.576, 1.296, 12.287], [4.123, 6.994, 10.347], [9.048, 9.944, 5.801], [7.467, 2.858, 7.717], [9.163, 6.484, 11.888], [5.02, 3.472, 11.012], [8.962, 2.5, 11.376], [4.41, 3.12, 7.714], [1.981, 0.748, 6.215], [4.561, 1.912, 10.808], [0.706, 1.736, 10.078], [5.466, 9.011, 9.049], [3.293, 4.869, 14.25], [7.337, 3.072, 6.109], [9.196, 7.953, 7.655], [1.437, 8.235, 7.58], [0.99, 1.258, 11.6], [7.937, 6.249, 18.222], [1.68, 9.511, 19.642], [3.342, 0.992, 22.875], [1.589, 7.391, 23.299], [8.586, 9.126, 19.594], [3.345, 10.239, 21.291], [0.987, 0.446, 17.327], [6.843, 10.246, 21.288], [10.341, 0.993, 22.873], [6.842, 7.719, 21.488], [10.419, 10.202, 19.034], [6.842, 0.996, 22.872], [6.539, 8.567, 17.639], [9.975, 2.887, 16.663], [6.842, 2.469, 21.482], [8.631, 2.5, 18.032], [8.593, 8.833, 21.771], [8.593, 4.95, 23.244], [6.842, 6.245, 22.876], [1.594, 3.578, 21.773], [5.093, 4.95, 23.248], [9.645, 6.849, 15.965], [4.664, 7.654, 17.875], [1.194, 2.607, 17.653], [3.174, 0.317, 14.26], [1.674, 5.092, 16.674], [5.228, 6.182, 19.046], [2.817, 6.817, 18.395], [1.592, 4.948, 23.244], [10.343, 7.714, 21.478], [4.008, 4.112, 17.255], [8.595, 7.393, 23.298], [8.001, 0.642, 18.011], [8.593, 3.583, 21.77], [3.342, 7.711, 21.485], [10.27, 8.507, 17.854], [5.091, 8.831, 21.775], [8.498, 7.854, 17.251], [8.592, 10.201, 23.246], [1.591, 10.198, 23.242], [8.429, 3.692, 19.644], [3.342, 2.462, 21.484], [5.379, 0.951, 19.094], [4.971, 8.952, 19.67], [5.09, 7.391, 23.303], [6.852, 4.904, 19.136], [10.343, 2.464, 21.484], [10.09, 8.338, 13.423], [4.998, 3.711, 19.614], [3.375, 5.01, 19.191], [5.092, 3.582, 21.773], [2.671, 10.598, 16.285], [8.201, 9.382, 15.617], [3.51, 10.461, 19.298], [3.342, 6.242, 22.877], [6.842, 4.997, 21.29], [5.092, 2.142, 23.299], [5.094, 10.2, 23.248], [5.042, 2.362, 17.682], [8.591, 2.143, 23.297], [10.34, 10.242, 21.288], [4.799, 1.222, 16.117], [6.804, 9.968, 19.124], [10.343, 4.991, 21.287], [1.592, 2.14, 23.302], [11.167, 0.5, 14.505], [9.446, 6.378, 13.97], [3.697, 9.452, 17.568], [10.342, 6.244, 22.871], [1.822, 3.765, 19.33], [1.593, 8.828, 21.77], [3.344, 4.99, 21.292], [4.333, 6.544, 16.09], [9.072, 0.615, 14.501], [3.245, 5.053, 15.992], [9.195, 8.692, 11.37], [3.069, 1.575, 18.15], [7.196, 4.839, 11.202], [7.792, 9.97, 13.165], [10.324, 1.764, 19.002], [1.957, 1.647, 14.109], [6.795, 3.436, 17.634], [2.219, 2.342, 15.704], [6.009, 3.807, 13.516], [1.973, 8.771, 15.714], [2.959, 7.332, 13.38], [7.403, 7.286, 14.161], [8.529, 4.535, 14.15], [1.142, 7.238, 16.878], [5.683, 9.148, 14.407], [1.575, 9.032, 13.573], [5.437, 0.818, 14.067], [5.038, 7.039, 14.014]]}, "run_times": ["melt and quench of 2 cells with the learned potential PET-MAD, 64 runs (165 atoms): 2,014 to 6,081 s each on 4 vCPUs (AMD EPYC, Intel Xeon).", "r²SCAN relaxation, 128 runs (165 atoms): 111 to 1,196 s each on 16 vCPUs (AMD EPYC, Intel Xeon).", "HSE06 single point, 4 runs (165 atoms): 721 to 975 s each on 16 vCPUs (AMD EPYC, Intel Xeon)."]}